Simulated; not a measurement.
{"formula": "Rb4P3", "space_group": "Cmcm", "property": "relaxed structure and formation energy", "method": {"name": "r²SCAN+rVV10", "program": "dft"}, "notes": ["A learned potential took the relaxation's first steps, and DFT finished it. No distortion of lower symmetry was looked for, except any that an order of spins or orbitals brings, so the crystal may be unstable against one.", "The hull is built from a list of measured and predicted phases of these elements, in the same method. Most of those were relaxed by a learned potential and then loosely by DFT, which in a few left the potential's cell as it was.", "A label such as Rb1 counts that element's sites, in the structure's order.", "The formation energy is relative to bcc Rb and black P (measured enthalpies usually start from red P or else from white P, which lies higher).", "Our list of phases has no other structure of this formula, so none was compared.", "Its gap is called direct or indirect in the zone of the magnetic cell, which is twice as large as the crystal's primitive cell and folds its bands.", "r²SCAN+rVV10 can choose the wrong magnetic order, or give one to a crystal that really has none."], "caution": "Some of these results are doubtful; see the notes after them.", "structure": {"cell": {"a": 5.273, "b": 11.584, "c": 15.019}, "sites": [["Rb", "4a", 0, 0, 0], ["Rb", "4c", 0, 0.0216, 0.25], ["Rb", "8f", 0, 0.3109, 0.1115], ["P", "4c", 0, 0.7167, 0.25], ["P", "8f", 0, 0.3789, 0.6248]], "relaxed_in": "r²SCAN+rVV10", "before_relaxation": {"source": "a calculated one, made by putting other elements into a structure from the Materials Project or the Crystallography Open Database and relaxing it with the learned potential PET-OMat", "space_group": "Cmcm", "cell": {"a": 5.257, "b": 11.929, "c": 15.617}, "sites": [["Rb", "4a", 0, 0, 0], ["Rb", "4c", 0, 0.0078, 0.25], ["Rb", "8f", 0, 0.2992, 0.114], ["P", "4c", 0, 0.7022, 0.25], ["P", "8f", 0, 0.392, 0.6286]]}}, "values": {"formation_energy_eV_per_atom": -0.502, "energy_above_hull_meV_per_atom": 1, "cohesive_energy_eV_per_atom": 2.5, "band_gap_eV": 0.38, "gap_is_direct": true, "least_direct_gap_eV": 0.38, "density_g_per_cm3": 3.15, "volume_Å3_per_atom": 32.77, "magnetic_order": "antiferromagnetic", "kind_of_order_is_decided_in_this_method": true, "net_moment_μB_per_formula_unit": 0.0, "dimensions_of_bonding": 3, "is_polar": false, "nearest_neighbours_Å": {"P–P": 2.18, "Rb–P": 3.44}, "neighbours": {"Rb1": "4 P at 3.53 Å [RbP₄ square, angles 83 to 97°]", "Rb2": "7 P (4 at 3.44, 2 at 3.47 and 1 at 3.53 Å)", "Rb3": "6 P at 3.44 to 3.64 Å", "P1": "2 P at 2.18 Å (119° apart) and 7 Rb (2 at 3.47 and 5 at 3.53 Å)", "P2": "1 P at 2.18 Å and 8 Rb at 3.44 to 3.64 Å"}, "shortest_distances_of_other_pairs_Å": {"Rb–Rb": 3.76}, "lowest_mixture_of_other_formulas": [{"formula": "Rb5P4", "space_group": "C2/m", "share_of_atoms": 0.918, "formation_energy_eV_per_atom": -0.521, "structure_is_by_analogy": true}, {"formula": "Rb3P", "space_group": "P6_3/mmc", "share_of_atoms": 0.082, "formation_energy_eV_per_atom": -0.301, "structure_is_by_analogy": true}], "energy_above_that_mixture_meV_per_atom": 1}, "notes_on_the_results": {"notes": ["In r²SCAN+rVV10, a gap as narrow as this crystal's is often half the real one, or less."], "on_the_method": {"known_error": "On compounds with a large volume per atom in our tests, it missed measured formation enthalpies by 0.06 eV per atom and volumes by 1.7% on average. Its competing phases and elements may have used any of our builds. Put on one zero, their energies agreed within 0.13 meV per atom in nine of ten, but about one magnetic run in fifty ended in another state."}}, "run_times": {"relaxation_and_ground_state": ["The learned potential PET-MAD, first guess at the structure, which DFT may not use (14 atoms): 16 s on 4 vCPUs (AMD EPYC).", "r²SCAN+rVV10 single point, 7 runs (spin-polarised): from 8 s (14 atoms, 24 k-points) to 23 s (28 atoms, 48 k-points, light settings) on 16 vCPUs, summing to 97 s.", "r²SCAN+rVV10 single point, 5 runs: from 9 s (14 atoms, 80 k-points, light settings) to 62 s (28 atoms, 48 k-points, spin-polarised) on 4 vCPUs, summing to 2.6 min.", "r²SCAN+rVV10 single point (14 atoms, 240 k-points, spin-polarised): 3 s on one H100 GPU.", "r²SCAN+rVV10 relaxation, 2 runs (14 atoms, 96 k-points, 5 steps): 38 s and 87 s (spin-polarised) on 4 vCPUs (Intel Xeon).", "r²SCAN+rVV10 single point with band energies (28 atoms, 48 k-points, bands at 88 k-points, spin-polarised): 75 s on 16 vCPUs (Intel Xeon Platinum 8488C).", "r²SCAN+rVV10 single point with band energies, 2 runs (28 atoms, 48 k-points, spin-polarised): 4 s (bands at 17 k-points) and 5 s (bands at 48 k-points) on one H100 GPU.", "Together these used 66 vCPU-minutes and 12 s of an H100."]}}